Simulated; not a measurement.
{"formula": "Ba2Ag3Te4", "space_group": "Cmce", "property": "electric field gradients and quadrupole couplings", "method": {"name": "r²SCAN+rVV10", "program": "dft", "known_error": "In our tests on 74 crystals, 83 quadrupole couplings of various elements lay typically 10% from the measured ones, and within 25% four times in five, though small ones can be far off."}, "notes": ["The gradients are for atoms at rest. Vzz is the tensor's principal value of largest size. A coupling is the size of eQVzz/h, for the isotope's tabulated quadrupole moment Q (Stone, IAEA, INDC(NDS)-0833, 2021). A site's number counts its element's sites in the structure's order.", "Spin–orbit coupling is left out, which can move the gradients at and beside Te. In our tests it moved some heavy elements' by next to nothing, and Bi's in Bi₂Se₃ by over half."], "values": {"sites": {"Ag1": {"Vzz_1e21_V_per_m2": -4.11, "asymmetry": 0.53}, "Ag2": {"Vzz_1e21_V_per_m2": 8.1, "asymmetry": 0.3}, "Ba": {"Vzz_1e21_V_per_m2": -2.75, "asymmetry": 0.15, "Vzz_axis": "at 25° to its shortest bond (to Te)", "isotope": "137Ba", "quadrupole_coupling_size_MHz": 15.7, "highest_NQR_line_MHz": 7.86}, "Te1": {"Vzz_1e21_V_per_m2": 32.3, "asymmetry": 0.2}, "Te2": {"Vzz_1e21_V_per_m2": 20.6, "asymmetry": 0.69}}}, "structure": {"cell": {"a": 6.878, "b": 16.783, "c": 9.07}, "sites": [["Ag", "4a", 0, 0, 0], ["Ag", "8e", 0.25, 0.2119, 0.25], ["Ba", "8f", 0, 0.1203, 0.5683], ["Te", "8e", 0.25, 0.0439, 0.25], ["Te", "8f", 0, 0.1901, 0.9233]], "relaxed_in": "r²SCAN+rVV10", "starting_structure": "a calculated one from the Alexandria database"}, "ground_state": {"method": "r²SCAN+rVV10", "program": "dft", "energy_above_hull_meV_per_atom": 25, "magnetic_order": "none"}, "notes_on_the_results": {"notes": ["Among the atoms of Ba, Vzz lies along 2 different directions.", "At Ag1, Ag2, Te1 and Te2, a coarser mesh of k-points may change the gradient by up to a quarter, or by 0.04 × 10²¹ V/m² where it is small."]}, "run_times": {"this_property": ["r²SCAN+rVV10 single point with electric field gradients, 2 runs (18 atoms): 29 s (160 k-points) and 52 s (384 k-points) on 16 vCPUs (Intel Xeon)."]}}